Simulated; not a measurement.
{"formula": "MnO2", "space_group": "R-3m", "property": "magnetic ground state among collinear orders", "method": {"name": "r²SCAN+U+rVV10 (U = 1.7 eV on Mn)", "program": "dft", "known_error": "On oxides and halides with a U in our tests, it told rightly whether a magnet has a net moment or is an antiferromagnet in 158 of 184, missed measured ordered moments by 0.3 μB on average, and gave an order to 10 of 11 that really have none. Its competing phases and elements may have used any of our builds. Put on one zero, their energies agreed within 0.13 meV per atom in nine of ten, but about one magnetic run in fifty ended in another state."}, "notes": ["The moments are spins alone, and a site's is that within a sphere whose radius is about 0.4 of its atom's shortest bond.", "In our tests on oxides, the gap in r²SCAN with a U missed measured ones by 0.5 eV on average, and was about as often too wide as too narrow."], "caution": "Some of these results are doubtful; see the notes after them.", "structure": {"cell": {"a": 2.865, "c": 13.233}, "sites": [["Mn", "3a", 0, 0, 0], ["O", "6c", 0, 0, 0.2619]], "relaxed_in": "r²SCAN+U+rVV10 (U = 1.7 eV on Mn)", "starting_structure": "a calculated one from the Alexandria database"}, "values": {"magnetic_order": "ferromagnetic", "kind_of_order_is_decided_in_this_method": false, "net_moment_μB_per_formula_unit": 3.0, "magnetisation_T": 1.12, "site_moments_μB": {"Mn": 2.7, "O": -0.05}, "list_of_orders": [{"order": "spins opposed in none of the Mn–Mn pairs at 2.86 Å and all at 4.71 Å", "energy_meV_per_magnetic_atom": -0.1}, {"order": "spins opposed in none of the Mn–Mn pairs at 2.86 Å and half at 4.71 Å", "energy_meV_per_magnetic_atom": -0.1}, {"order": "parallel spins", "energy_meV_per_magnetic_atom": 0}, {"order": "spins opposed in 1/3 of the Mn–Mn pairs at 2.86 Å and 2/3 at 4.71 Å", "energy_meV_per_magnetic_atom": 10.3}]}, "measured": ["Measured on MnO2 (rutile, P42/mnm): ordered moment 2.34 μB (for Mn, neutron scattering).", "Measured on MnO2 (P42/mnm): ordered moment 2.34 μB (for Mn)."], "ground_state": {"method": "r²SCAN+U+rVV10", "program": "dft", "energy_above_hull_meV_per_atom": 71}, "notes_on_the_results": {"notes": ["By their coarse meshes of k-points, the list's energies can be several meV off.", "The crystal lies 71 meV per atom above another structure of this formula, a measured one (COD 1514234) in space group P4_2/mnm.", "The magnetic order is undecided, since the lowest states are too close to rank with confidence. One of them has opposed spins and no net moment, and the values are for another.", "No state is clearly lower than this one, of those found from 15 collinear starts. The list's distances and energies, per Mn, are from rougher runs with fewer k-points, on the structure relaxed from parallel spins. With the two compared states relaxed and with the full k-points, the best other state lies 0.1 meV per Mn lower. That is so slight that parallel spins are shown by convention. The gap depends on the order: in r²SCAN+U+rVV10 and on the same k-points, another state, with opposed spins and no net moment, has a gap that is 0.24 eV wider. The list leaves out further states, from +10.5 up."]}}